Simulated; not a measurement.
{"fragment": "CH3CH2CH2CH3", "formula": "C4H10", "face": "NiAl(110)", "about": "Part of a network of reactions for the thermal atomic layer deposition of NiAl on itself. The slab was cut from the crystal at rev-vdW-DF2's lattice (a = 2.881 Å), and is 6.2 Å thick, with its lowest 50% of atoms held and Al and Ni outermost. In rev-vdW-DF2 it had the lowest surface energy of 8 endings of 5 low-index faces that aren't polar, each in its smallest cell, at chemical potentials midway between those of the film's equilibria with its two neighbouring solids. In rev-vdW-DF2's tests of this slab with Cl, CO and an adatom, a finer k-mesh than the energies' moved an energy of adsorption by up to 0.02 eV (1.2%), a wider cell (where the site was the same) by 0.01 eV (1.1%), and more held layers by 0.04 eV (2.9%), where the percentages are of those energies' mean size.", "method": "Plane-wave PAW DFT. rev-vdW-DF2 made the structures and vibrations, from starts that learned potentials proposed, and r²SCAN+rVV10, optB88-vdW and RPBE are single points on those structures. optB88-vdW is close kin to rev-vdW-DF2, so their agreement shows little, and RPBE has no dispersion, so it binds large fragments too weakly. A star marks what is adsorbed. Each fragment is alone in its cell on a clean face, where a film that grows is crowded and rough. Energies are electronic, with no zero-point energy unless they say so. The slab is Al32Ni32, with its lowest 32 atoms held, in a cell of 0.94 nm² by 25 Å, with a dipole correction. Its k-mesh is 2×2 shifted for structures and 3×3 for energies, which are extrapolated from a Gaussian smearing of 0.2 eV. Each energy had a search for lower electronic states. rev-vdW-DF2's also tested for a magnet, and the other methods have spin only where it found one. Free molecules and solids were relaxed in rev-vdW-DF2 too, in cells and meshes of their own, and each method has one cutoff for them and the slab. Atoms count as bonded within 1.22 times the sum of their covalent radii plus 0.1 Å, and hollows of different stacking aren't told apart. Wavenumbers are with the slab held still, so by the reduced mass the stretch of a bond to one of its atoms is too low, by up to about half where that atom is much the lighter.", "search": "The learned potential PET-MAD relaxed 56 starts, which were made by docking it at random sites. It then tried 32 changes to the lowest. Another learned potential relaxed 96 more starts. DFT relaxed 5 of the proposed structures.", "known_errors": ["Against 9 binding energies of H, O and small molecules on Ru, Rh and Ir, derived from measurements, the mean absolute error was 0.33 eV (29% of the mean size) in rev-vdW-DF2, 0.49 (43%) in r²SCAN+rVV10, 0.33 (29%) in optB88-vdW and 0.29 (25%) in RPBE. In rev-vdW-DF2, all of them were too strong. RPBE's error is mostly that of NH₃ and two alkanes, which it binds too weakly or not at all. In rev-vdW-DF2, 7 differences between them of over 0.2 eV (0.61 on average) were 25% off, and 100% had the right sign. So rev-vdW-DF2 missed our pass mark (0.2 eV and 25%, with differences under 50% off and 85% right in sign). Trends between faces are barely tested. No measured case had a halogen, a precursor or a large ligand, or was on Mo or a compound.", "A random 75 early fragments were searched again, about three times as hard and from another seed. In rev-vdW-DF2 that found a state over 0.1 eV lower (3% of a mean formation energy) in 6 of them, by at most 0.8 eV. The larger ones among them had had about 50 to 65 starts on PET-MAD, where later ones have 112."], "adsorption_energy_eV": {"reaction": "CH3CH2CH2CH3(g) → CH3CH2CH2CH3*", "rev-vdW-DF2": -0.35, "r²SCAN+rVV10": -0.37, "optB88-vdW": -0.45, "RPBE": 0.19, "range": "0.64 eV, 188% of their mean size (0.10 eV without RPBE)", "signs": "differ, but only by RPBE's"}, "formation_energy_eV": {"reaction": "4 CH4(g) → CH3CH2CH2CH3* + 3 H2(g)", "rev-vdW-DF2": 1.6, "r²SCAN+rVV10": 1.84, "optB88-vdW": 1.51, "RPBE": 2.58, "range": "1.07 eV, 57% of their mean size (0.33 eV without RPBE)", "signs": "agree"}, "desorption": {"about": "Whole, by detailed balance with an ideal gas, assuming that every collision sticks with no barrier, on 15 sites a nm². It may react sooner. The adsorbate's atoms vibrate harmonically on a rigid slab, with imaginary modes and those under 50 cm⁻¹ raised to that, which understates the entropy of what is loosely bound.", "°C": [200, 300, 400], "rev-vdW-DF2_zero_point_change_on_adsorbing_eV": 0.0, "free_energy_of_adsorption_at_10_Pa_eV": {"rev-vdW-DF2": [0.76, 0.98, 1.2], "r²SCAN+rVV10": [0.74, 0.96, 1.18], "optB88-vdW": [0.67, 0.89, 1.11]}, "log10_rate_constant_per_s": {"rev-vdW-DF2": [12.1, 12.6, 12.9], "r²SCAN+rVV10": [11.9, 12.5, 12.8], "optB88-vdW": [11.2, 11.8, 12.3], "range": [0.9, 0.8, 0.6]}, "unbound_at_this_structure_or_too_weakly_bound_for_a_rate_in": ["RPBE"]}, "in_rev-vdW-DF2": {"bonded": "no bond to the slab", "bonds_to_the_slab_Å": "none, and the nearest contact is 2.82 Å", "own_bonds_Å": {"C1–C5": 1.53, "C5–C8": 1.53, "C8–C11": 1.53}, "bader_charge_e": -0.07, "bader_charges_e": {"C1": 0.02, "C5": 0.05, "C8": 0.05, "C11": 0.02}, "work_function_eV": {"clean": 4.89, "with_it": 4.71}, "largest_move_of_a_slab_atom_Å": 0.01, "wavenumbers_cm-1": "10i 31 38 55 68 99 148 227 257 265 418 703 779 825 928 951 1000 1048 1135 1159 1239 1275 1279 1340 1358 1359 1422 1430 1439 1441 1447 1453 2857 2862 2908 2911 2924 2935 2973 2976 2996 2997", "structure_Å": "C1 0.00 0.00 3.68; H2 0.46 -0.33 2.74; H3 0.55 -0.49 4.50; H4 0.17 1.08 3.77; C5 -1.48 -0.35 3.72; H6 -1.94 0.02 4.66; H7 -2.02 0.18 2.91; C8 -1.75 -1.85 3.59; H9 -1.33 -2.21 2.63; H10 -1.18 -2.39 4.38; C11 -3.23 -2.21 3.68; H12 -3.65 -1.93 4.66; H13 -3.81 -1.67 2.91; H14 -3.40 -3.29 3.53"}, "run_times": ["a search for a fragment's poses with the learned potential PET-MAD (78 atoms): 171 s on 16 vCPUs (AMD EPYC).", "relaxations with a learned potential, and not DFT (78 atoms): 15 s on one shared H100.", "rev-vdW-DF2 relaxation of a slab, 6 runs (64 to 78 atoms): 23 to 73 s each on 16 vCPUs (AMD EPYC).", "rev-vdW-DF2 single point on a slab, with a search for lower electronic states, 3 runs (64 to 78 atoms): 12 to 166 s each on 16 vCPUs (AMD EPYC).", "r²SCAN+rVV10 single point on a slab, with a search for lower electronic states, 2 runs (64 to 78 atoms): 68 to 102 s each on 16 vCPUs (AMD EPYC).", "optB88-vdW single point on a slab, with a search for lower electronic states, 2 runs (64 to 78 atoms): 25 to 28 s each on 16 vCPUs (AMD EPYC).", "RPBE single point on a slab, with a search for lower electronic states, 2 runs (64 to 78 atoms): 17 to 20 s each on 16 vCPUs (AMD EPYC).", "rev-vdW-DF2 force constants of an adsorbate by finite differences in the DFT code, 3 runs (78 atoms): 192 to 258 s each on 16 vCPUs (AMD EPYC)."]}